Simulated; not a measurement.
{"formula": "Y5Te3", "space_group": "P6_3/mcm", "property": "orbital make-up of the electronic states", "method": {"name": "r²SCAN+rVV10, with Löwdin's projections of the states", "program": "our DFT code", "known_error": "In our tests on 61 crystals, our DFT code and VASP agreed within 0.05 eV on a centre and 1 point on a share nine times in ten, but another choice of orbitals often changes a share by 10 to 60% of itself, and typically moves a centre by 0.1 eV, or by 0.3 for an early metal's d and 0.7 for a metal's p."}, "notes": ["Our DFT code projects the states on free atoms' orbitals, made orthogonal by Löwdin's method, and our own script averages over energy, so counts and shares are approximate.", "A shell's centre is the mean energy of the middle 80% of its filled states, over all its element's atoms, and its marks are the means around their 10% and 90% points. Its count includes its share of the bonds, so a formally empty shell has one too.", "Energies are from the Fermi level, and states are counted down to −17 eV. A shell may have gaps between its marks, so its centre is a mean and needn't be a level. Weight in a distant band can pull a mark far out, and the centre too.", "Densities of states are of both spins, and are converged to about 5%, except beside narrow peaks and in dips. Those at the Fermi level are averaged over about 0.1 eV, so beside a steep edge they take in its tail.", "The rest of the states lies in shells that aren't named, such as most elements' outer s, or in no orbital, as between the atoms. Most metals' empty p shells aren't projected on, so their neighbours' counts and shares take in part of that weight.", "The d shell of Y is wide enough to take in part of the neighbours' states, so its weight in the filled states and at the Fermi level can be too high.", "These states are calculated without spin–orbit coupling, which would split Te 5p."], "values": {"filled_shells": {"Y 4d": {"electrons_per_atom": 2.4, "centre_eV": -2.21, "lower_mark_eV": -7.4, "upper_mark_eV": -0.4}, "Te 5s": {"electrons_per_atom": 1.6, "centre_eV": -13.01, "lower_mark_eV": -13.4, "upper_mark_eV": -12.2}, "Te 5p": {"electrons_per_atom": 4.3, "centre_eV": -4.82, "lower_mark_eV": -6.1, "upper_mark_eV": -3.7}}, "states_at_the_fermi_level_per_eV_per_atom": 0.51, "mean_states_per_eV_per_atom_in_ranges_from_the_fermi_level": {"−1.5 to 0 eV": 0.71, "−0.3 to 0 eV": 0.43, "0 to 0.3 eV": 0.82, "0 to 1.5 eV": 0.84}, "shares_at_the_fermi_level_percent": {"Y 4d": 85, "Te 5p": 4, "Te 5s": 1, "the rest": 10}, "states_at_the_fermi_level_per_eV_per_atom_of_its_element": {"Y 4d": 0.7, "Te 5s": 0.007, "Te 5p": 0.055}}, "structure": {"cell": {"a": 9.003, "c": 6.13}, "sites": [["Y", "4d", "1/3", "2/3", 0], ["Y", "6g", 0.2568, 0, 0.25], ["Te", "6g", 0.6165, 0, 0.25]], "relaxed_in": "r²SCAN+rVV10", "starting_structure": "a calculated one from the Alexandria database"}, "ground_state": {"method": "r²SCAN+rVV10", "program": "our DFT code", "energy_above_hull_meV_per_atom": 95, "magnetic_order": "none"}, "notes_on_the_results": {"notes": ["Within 1.5 eV of the Fermi level the density of states, per eV and atom and averaged over about 0.1 eV, is highest (1.31) at +0.35 eV. It stays above half of that from +0.12 to +0.93 eV. Within 1.5 eV of the Fermi level it is lowest (0.41) at −0.20 eV."]}, "run_times": {"this_property": ["Our DFT code, r²SCAN+rVV10 single point with density of states (16 atoms, 150 k-points, 891-point k-mesh for the density of states): 32 s on 16 vCPUs (AMD EPYC)."]}}